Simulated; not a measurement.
{"material": "amorphous Sb₂₅In₁₀Te₄₉Se₁₆", "family": "selector and phase-change alloys", "design": {"base": "Te", "second": "In", "second_percent": 10, "third": "Se", "third_percent": 16, "fourth": "Sb", "fourth_percent": 25}, "nominal_atomic_percent": {"In": 10.0, "Sb": 25.0, "Se": 16.0, "Te": 49.0}, "method": "One cell of this glass, which learned potentials quenched from the melt and DFT then relaxed. One cell's values scatter about the glass's. The melts were cooled under a load, which was chosen to bring six trial glasses near their measured densities. So fast a quench leaves more disorder than a real glass has, and the composition may really crystallise or unmix. The cells were relaxed in r²SCAN+rVV10 at one k-point, without spin, first by VASP and then more tightly by our DFT code, which moved this cell's atoms by up to 0.13 Å. The density, the neighbours, the spectrum and HSE06's levels are our DFT code's, of the cells as it left them. The moduli, the formation energy and any dielectric constant are VASP's, of the cells as VASP had left them. A cell counts as relaxed if no force is over 0.15 eV/Å. A learned potential proposes how the ions follow a strain or a field, and directions in which it slides are pinned. That can leave one cell's modulus a fifth too high. The moduli are Voigt's averages, an upper bound. Neighbours are counted within 0.4 Å of the sum of their covalent radii but not across four-membered rings, and their means are over the atoms. The mean bond length averages each kind of bond's median. The formation energy is from the elements' crystals and molecules, whose runs had their own cutoff and k-meshes, with no correction. The electrons' responses are plain r²SCAN's. The spectrum is our DFT code's, of independent electrons on a 2×2×2 mesh, with the empty bands raised by HSE06's shift. Tauc's line is fitted where α is 100,000 to 400,000 per cm. The index is at 1550 nm, from that spectrum alone. The index leaves out the defects' absorption, below the Tauc gap or under 0.25 eV in r²SCAN. From that cut up to the foot of the range of Tauc's fit, or to 0.2 eV above the cut if that is higher, ε₂ is capped by a curve of Tauc's form, (1 − cut/E)², which is scaled to meet the spectrum there, so that ε₂ falls to zero with no step. That shape is a choice. The cut, and the share of ε₂ that the cap keeps, are the whole glass's. A nearly gapless cell's index can be a fifth from the others'. In plain r²SCAN this cell's gap is 0.27 eV at Γ, but 0.15 eV on the spectrum's mesh, so a gap at Γ overstates its band gap.", "check_against_measurements": {"summary": "Against measurements on chalcogenide films and glasses, this method's mean error, and its root-mean-square error in a change, were: density 3% low and 4% (32 cases, and 1 with no value); Young's modulus 14% low and 20% (32 cases); index 7% high and 11% (18 cases); dielectric constant κ 4% high and 24% (8 cases, and 2 with no value); Tauc gap 22% low and 29% (27 cases). Over amorphous materials of all sorts, they were 1% high and 2% for 50 bond lengths, and 1% high and 13% for 53 coordination numbers. Between like materials the Tauc gap did no better than predicting no change. There were too few cases to judge dielectric constant κ. No formation energy or thermal conductivity was compared. The check didn't have the cap on the spectrum, or our DFT code's relaxation, spectra and levels, so the errors with those are untested.", "properties": {"density": {"bar": "met", "least_change_taken_as_resolved": "10%"}, "Young's modulus": {"bar": "missed, with an error in a change of 20%, against a bar of 13% and 44% for predicting no change", "least_change_taken_as_resolved": "22%"}, "refractive index": {"bar": "missed, with an error in a change of 11%, against a bar of 3.5% and 22% for predicting no change", "least_change_taken_as_resolved": "13%"}, "mean bond length": {"bar": "missed, with an error in a change of 2.7% among films, against a bar of 2% and 22% for predicting no change", "least_change_taken_as_resolved": "4%"}, "mean coordination number": {"bar": "missed, with an error in a change of 13% (15% among films), against a bar of 10% and 69% for predicting no change", "least_change_taken_as_resolved": "17%"}}, "failed": {"Tauc gap, between like materials": "an error in a change of 29%, against a bar of 9% and 24% for predicting no change"}}, "atoms_in_the_cell": {"In": 10, "Sb": 24, "Se": 16, "Te": 48}, "density_g_per_cm3": 5.817, "youngs_modulus_gpa": null, "mean_coordination": 2.898, "mean_bond_length_angstrom": 2.838, "formation_energy_ev_per_atom": -0.125, "refractive_index": 4.201, "tauc_gap_ev": 0.775, "bulk_modulus_gpa": null, "shear_modulus_gpa": null, "hse06_gap_between_levels_at_gamma_ev": 0.425, "failures": ["It gave no response to a field. As VASP had left it, its gap in r²SCAN is under 0.25 eV, which is too narrow for a finite field."], "structure_from_the_learned_potential": {"cubic_cell_side_angstrom": 14.723, "positions_angstrom": {"In": [[3.549, 2.148, 4.041], [5.665, 6.373, 3.937], [12.224, 1.465, 7.641], [14.027, 10.601, 4.152], [13.809, 10.165, 11.66], [1.155, 11.408, 1.041], [2.631, 0.134, 0.482], [3.808, 1.729, 11.702], [1.804, 12.988, 12.136], [11.329, 8.785, 2.917]], "Sb": [[3.583, 6.597, 0.9], [0.957, 6.71, 7.562], [8.609, 11.637, 9.968], [7.822, 14.014, 4.098], [10.496, 3.194, 4.195], [14.585, 2.836, 1.325], [12.145, 13.385, 11.306], [3.576, 9.537, 8.373], [1.89, 6.705, 11.662], [8.765, 3.824, 10.615], [5.174, 3.457, 8.35], [10.469, 3.428, 0.014], [10.361, 9.057, 12.212], [12.654, 2.558, 11.085], [2.377, 0.499, 7.964], [11.816, 5.893, 8.733], [1.388, 13.649, 4.251], [0.092, 11.859, 8.046], [10.281, 12.053, 1.54], [7.479, 6.633, 7.373], [6.547, 5.722, 13.294], [7.551, 10.122, 6.084], [5.887, 13.228, 12.641], [7.03, 9.919, 13.862]], "Se": [[1.45, 0.835, 12.787], [12.107, 11.042, 9.877], [6.27, 2.275, 10.316], [1.468, 9.162, 6.819], [12.656, 8.402, 13.157], [3.687, 14.356, 3.012], [5.196, 8.635, 6.531], [13.898, 12.485, 13.025], [7.982, 7.111, 4.802], [12.779, 10.686, 1.807], [14.672, 7.842, 2.348], [10.637, 1.391, 9.701], [9.098, 10.068, 2.729], [3.136, 12.299, 14.322], [4.145, 8.252, 2.892], [11.715, 1.04, 5.188]], "Te": [[5.799, 4.845, 1.55], [0.635, 4.113, 12.168], [13.699, 3.873, 8.066], [14.143, 5.152, 14.417], [1.107, 1.77, 5.709], [9.237, 8.683, 8.118], [2.65, 2.991, 1.345], [11.281, 5.009, 11.603], [7.777, 14.632, 7.202], [1.76, 10.317, 11.041], [11.848, 6.243, 2.087], [9.998, 11.677, 13.381], [7.585, 6.406, 10.726], [14.441, 4.136, 3.831], [5.721, 12.131, 4.616], [2.042, 10.845, 3.652], [7.82, 2.931, 5.261], [9.479, 4.477, 7.592], [12.133, 9.135, 5.704], [6.524, 12.088, 8.007], [1.687, 6.169, 3.689], [3.93, 4.651, 12.806], [14.174, 14.483, 9.3], [5.804, 11.057, 1.936], [6.436, 10.066, 11.07], [7.469, 13.195, 1.237], [6.491, 1.765, 3.108], [2.699, 12.469, 6.955], [13.068, 6.542, 6.028], [10.262, 13.275, 7.615], [2.553, 3.175, 9.396], [4.786, 8.146, 13.467], [5.272, 0.903, 14.075], [8.927, 7.874, 14.353], [0.999, 8.669, 0.18], [14.685, 13.967, 1.647], [4.879, 1.067, 6.716], [4.098, 13.727, 10.46], [9.922, 11.817, 5.222], [8.066, 2.941, 13.366], [3.575, 6.786, 9.348], [3.849, 4.743, 5.375], [12.165, 1.156, 13.454], [13.465, 12.867, 5.763], [14.251, 7.408, 9.867], [9.228, 5.274, 2.044], [8.147, 14.165, 11.238], [10.415, 1.401, 2.016]]}}, "structure_relaxed_by_dft": {"cubic_cell_side_angstrom": 14.845, "positions_angstrom": {"In": [[3.625, 2.203, 4.247], [5.775, 6.617, 4.017], [12.309, 1.533, 7.674], [14.182, 10.481, 4.095], [14.054, 10.172, 11.789], [1.081, 11.591, 1.053], [2.672, 0.18, 0.538], [3.747, 1.845, 11.884], [1.713, 13.245, 12.298], [11.443, 8.723, 2.83]], "Sb": [[3.649, 6.942, 1.009], [0.999, 6.808, 7.661], [8.689, 11.775, 10.351], [7.714, 14.088, 4.028], [10.506, 3.219, 4.188], [0.123, 2.924, 1.333], [12.238, 13.167, 10.996], [3.564, 9.696, 8.538], [2.015, 6.841, 11.82], [8.726, 3.739, 10.799], [5.247, 3.52, 8.491], [10.561, 3.249, 0.008], [10.66, 8.694, 12.134], [12.595, 2.355, 11.284], [2.413, 0.592, 8.003], [11.925, 5.898, 8.973], [1.245, 13.875, 4.196], [0.099, 11.961, 7.976], [10.451, 12.139, 1.777], [7.703, 6.593, 7.43], [6.571, 5.912, 13.41], [7.454, 10.099, 6.313], [5.778, 13.375, 12.792], [7.454, 10.059, 13.963]], "Se": [[1.395, 0.993, 13.057], [12.399, 10.827, 9.847], [6.303, 2.274, 10.447], [1.578, 9.245, 6.862], [12.946, 8.366, 13.283], [3.592, 14.531, 3.087], [5.231, 8.73, 6.659], [13.871, 12.613, 12.977], [8.103, 7.4, 4.894], [12.841, 10.739, 1.792], [14.726, 7.948, 2.377], [10.715, 1.333, 9.724], [9.186, 9.984, 2.445], [3.076, 12.467, 14.459], [4.194, 8.502, 3.055], [11.953, 1.214, 5.162]], "Te": [[6.016, 5.164, 1.567], [0.625, 4.314, 12.126], [13.807, 3.884, 8.32], [14.58, 5.23, 14.55], [1.123, 1.903, 5.802], [9.276, 8.748, 8.24], [2.889, 3.108, 1.507], [11.386, 4.879, 11.812], [7.922, 14.391, 7.249], [1.872, 10.515, 11.223], [11.761, 6.306, 1.615], [10.11, 11.319, 13.111], [7.618, 6.362, 10.771], [14.573, 4.314, 3.768], [5.645, 12.174, 4.573], [2.025, 11.1, 3.684], [7.834, 2.979, 5.287], [9.619, 4.469, 7.692], [12.212, 9.059, 5.595], [6.556, 12.172, 8.297], [1.737, 6.265, 3.823], [3.914, 4.752, 12.988], [14.244, 14.519, 9.246], [5.787, 11.159, 1.973], [6.577, 10.146, 11.254], [7.546, 13.252, 1.205], [6.462, 1.815, 3.161], [2.625, 12.747, 6.881], [13.186, 6.499, 6.216], [10.465, 13.226, 7.176], [2.651, 3.293, 9.547], [4.892, 8.367, 13.689], [5.276, 0.929, 14.222], [9.083, 7.748, 14.382], [1.072, 8.809, 0.3], [14.712, 14.138, 1.561], [4.946, 1.141, 6.844], [3.998, 14.006, 10.607], [9.939, 11.815, 4.748], [8.03, 3.11, 13.598], [3.663, 6.988, 9.512], [3.938, 4.954, 5.446], [11.86, 0.964, 13.599], [13.467, 12.799, 5.697], [14.428, 7.477, 9.975], [9.168, 5.299, 2.048], [8.148, 14.278, 11.577], [10.286, 1.341, 2.109]]}}, "structure_as_vasp_had_left_it": {"cubic_cell_side_angstrom": 14.852, "positions_angstrom": {"In": [[3.626, 2.196, 4.244], [5.779, 6.603, 4.013], [12.312, 1.522, 7.682], [14.134, 10.594, 4.154], [14.065, 10.181, 11.793], [1.068, 11.572, 1.051], [2.682, 0.168, 0.54], [3.764, 1.853, 11.894], [1.722, 13.259, 12.306], [11.466, 8.744, 2.853]], "Sb": [[3.654, 6.921, 0.998], [1.015, 6.807, 7.665], [8.689, 11.768, 10.337], [7.704, 14.067, 4.051], [10.504, 3.23, 4.177], [0.108, 2.892, 1.32], [12.236, 13.203, 11.079], [3.579, 9.694, 8.535], [1.982, 6.858, 11.809], [8.757, 3.753, 10.772], [5.242, 3.518, 8.473], [10.568, 3.28, 0.001], [10.661, 8.73, 12.161], [12.633, 2.385, 11.284], [2.408, 0.575, 8.016], [11.929, 5.908, 8.941], [1.281, 13.865, 4.208], [0.089, 11.973, 8.028], [10.432, 12.15, 1.764], [7.695, 6.588, 7.437], [6.588, 5.885, 13.402], [7.465, 10.086, 6.292], [5.79, 13.375, 12.795], [7.415, 10.06, 13.969]], "Se": [[1.401, 1.002, 13.064], [12.383, 10.875, 9.874], [6.312, 2.299, 10.446], [1.579, 9.249, 6.873], [12.948, 8.378, 13.306], [3.621, 14.515, 3.095], [5.246, 8.701, 6.661], [13.898, 12.608, 13.027], [8.119, 7.397, 4.894], [12.86, 10.77, 1.806], [14.714, 7.928, 2.348], [10.727, 1.342, 9.763], [9.189, 9.996, 2.479], [3.089, 12.458, 14.465], [4.195, 8.496, 3.04], [11.938, 1.218, 5.151]], "Te": [[6.037, 5.148, 1.556], [0.643, 4.298, 12.118], [13.817, 3.89, 8.295], [14.558, 5.202, 14.537], [1.11, 1.868, 5.789], [9.281, 8.74, 8.249], [2.88, 3.093, 1.498], [11.394, 4.905, 11.796], [7.901, 14.4, 7.26], [1.879, 10.537, 11.196], [11.797, 6.325, 1.629], [10.092, 11.361, 13.143], [7.664, 6.398, 10.777], [14.568, 4.289, 3.764], [5.636, 12.134, 4.576], [1.999, 11.057, 3.694], [7.83, 2.973, 5.281], [9.634, 4.465, 7.677], [12.198, 9.097, 5.633], [6.554, 12.156, 8.299], [1.71, 6.264, 3.793], [3.917, 4.752, 12.978], [14.261, 14.54, 9.296], [5.79, 11.127, 1.965], [6.547, 10.163, 11.248], [7.536, 13.247, 1.208], [6.465, 1.801, 3.156], [2.626, 12.725, 6.903], [13.209, 6.53, 6.199], [10.462, 13.256, 7.214], [2.646, 3.282, 9.542], [4.899, 8.349, 13.679], [5.295, 0.924, 14.235], [9.079, 7.77, 14.406], [1.081, 8.774, 0.284], [14.742, 14.154, 1.576], [4.94, 1.127, 6.837], [4.008, 14.021, 10.608], [9.956, 11.84, 4.771], [8.047, 3.091, 13.572], [3.663, 6.98, 9.518], [3.92, 4.953, 5.439], [11.929, 0.996, 13.616], [13.48, 12.898, 5.757], [14.427, 7.494, 9.972], [9.174, 5.316, 2.024], [8.148, 14.29, 11.542], [10.291, 1.351, 2.092]]}}, "notes_on_the_results": {"why_null": "Values of youngs_modulus_gpa, bulk_modulus_gpa and shear_modulus_gpa that aren't known to be sound are left out."}, "run_times": ["melt and quench on a learned NEP in LAMMPS, and an anneal on PET-MAD-S 1.6, 6 runs (98 to 102 atoms): 945 to 1,541 s each on 4 vCPUs (AMD EPYC).", "r²SCAN+rVV10 relaxation in our DFT code, 6 runs (98 to 102 atoms): 111 to 250 s each on 8 vCPUs (AMD EPYC, Intel Xeon).", "r²SCAN optical spectrum and HSE06 levels in our DFT code, 6 runs (98 to 102 atoms): 133 to 241 s each on 16 vCPUs (AMD EPYC, Intel Xeon)."]}